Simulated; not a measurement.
{"molecule": "Sn(nBu)Cl3", "what": "The cross section and rate for the ionisation of butyltrichlorotin by electrons, with its polarisability, in the gas", "formula": "C4H9Cl3Sn", "ligands": {"nBu": "butyl"}, "about": "Each species is calculated as one molecule in vacuum, in its lowest form found. Molecules are chosen to fill series, and some have never been made.", "series": ["The ions of SnCl3X, in the gas"], "method": {"structure": "The lowest form found of the neutral, a singlet, from starts that the learned potential OrbMol-v2 proposed. It was relaxed in ωB97X-D3(BJ), in PySCF.", "cross_section": "The binary-encounter-Bethe (BEB) model of Kim and Rudd (Phys. Rev. A 50, 3954), a formula with no fitted constant, on the binding and kinetic energies of Hartree–Fock orbitals from PySCF 2.15.1. Those are in def2-TZVP. The level with the largest share (94%) of the orbital that ωB97X-D3(BJ)'s ion lacks is moved to ωB97M-V's vertical ionisation energy, as is any that lies above that, and the others keep Hartree–Fock's energies, which are often too deep. The rates depend strongly on those levels, so they're rougher than the peak. It's the total over all the ions that a collision gives, but leaves out excitation followed by autoionisation. Orbitals of like energies are listed together. Atoms beyond Ne have that basis uncontracted, and SBKJC core potentials, after Huo and Kim (Chem. Phys. Lett. 319, 576). Ionisation from those cores is left out.", "on_G₀W₀'s_levels": "The same sum, on ωB97X-D3(BJ)'s orbitals in that basis, with their binding energies from PySCF's G₀W₀ (density-fitted, by analytic continuation), and with no level moved. Each estimates a band of the photoelectron spectrum, without spin–orbit coupling, though beyond about 20 eV a real band often breaks up into satellites. Levels that DFT puts deeper than 40 eV only keep DFT's energies, and are marked so. A level's make-up is Löwdin's, in the free atoms' orbitals.", "dipole_and_polarisability": "ωB97M-V without its VV10 term, in PySCF, with all electrons in x2c-TZVPPall and diffuse functions. The polarisability is the electronic part alone, from the dipole in small static fields."}, "checks_against_measurements": ["On 13 measured peak cross sections of main-group molecules (etchants, CO2 and halides of Si, Ga, Ge and Sn), BEB on Hartree–Fock's levels is off by a mean of 1.54 Å² (20.6%), and it misses the limits that were set beforehand (20% in values, 50% in their differences, and 85% of those with the right sign). Its mean signed error is -9.8%, and its largest is 3.71 Å². Its differences between related molecules are 38% off, and 10 of the 11 that are clearly not zero have the right sign. On those 13, BEB on G₀W₀'s levels is off by 22.7%, and misses the limits too. On 7 more (alcohols, oxides of nitrogen and C2H2), which are too few to judge, the two are off by 12.5% and 20.6%, or 16.1% and 19.5% with a rough value for SiMe4.", "The rates, and the cross sections away from the peak, aren't checked.", "On 240 measured photoelectron bands up to 20 eV, of 50 small closed-shell molecules with no metal (matched in order), G₀W₀ is off by a mean of 0.24 eV (1.6%) and at most 1.0 eV, which passes the limit of 3% that was set beforehand. On 58 measured first bands of closed shells, many with heavy atoms, G₀W₀ is off by a mean of 0.15 eV (1.3%) and at most 0.5 eV, which passes the limit of 3% that was set beforehand. Radicals' aren't checked.", "On 16 measured polarisabilities (of hydrides, halides, three metallocenes and OsO4), ωB97M-V is off by a mean of 0.31 Å³ (3.6%), which passes the limit of 6% that was set beforehand, as do its trends. It had no case like this one, so this counts as unchecked."], "vertical_ionisation_energy_eV": {"ωB97M-V": 10.6, "PBE0-D3(BJ)": 10.25, "r²SCAN-D4": 9.98, "B2GP-PLYP-D3(BJ)": 10.55}, "Hartree–Fock_orbitals_[binding_eV,kinetic_eV,electrons]": [[11.5, 26.8, 2, "moved to the ionisation energy"], [12.5, 23.9, 6], [13.0, 23.1, 4], [13.3, 30.1, 4], [13.7, 27.4, 4], [14.3, 22.0, 4], [14.7, 27.0, 2], [15.6, 26.0, 2], [16.5, 27.7, 2], [16.8, 26.2, 2], [17.6, 21.0, 2], [18.4, 19.4, 2], [22.1, 31.4, 2], [24.0, 35.0, 2], [27.3, 35.0, 2], [29.3, 14.7, 4], [29.8, 27.3, 2], [30.1, 19.9, 2], [306.1, 435.9, 8]], "BEB_cross_section_Å²": {"12 eV": 0.18, "15 eV": 2.08, "20 eV": 7.36, "30 eV": 14.9, "50 eV": 21.1, "70 eV": 22.3, "100 eV": 21.5, "200 eV": 16.8, "500 eV": 9.68, "1000 eV": 5.82}, "its_peak": {"eV": 72, "Å²": 22.3}, "BEB_rate_coefficient_for_Maxwellian_electrons_m³_per_s": {"kT = 2 eV": {"value": 2.9e-16, "with_the_methods'_highest_and_lowest_ionisation_energies": [2.9e-16, 3.3e-16]}, "kT = 3 eV": {"value": 3.1e-15, "with_the_methods'_highest_and_lowest_ionisation_energies": [3.1e-15, 3.3e-15]}, "kT = 5 eV": {"value": 2.5e-14, "with_the_methods'_highest_and_lowest_ionisation_energies": [2.5e-14, 2.6e-14]}, "kT = 10 eV": {"value": 1.4e-13, "with_the_methods'_highest_and_lowest_ionisation_energies": [1.4e-13, 1.5e-13]}}, "on_G₀W₀'s_levels": {"G₀W₀_levels_[binding_eV,kinetic_eV,electrons,make-up]": [[10.9, 27.6, 2, "44% Cl 3p, 38% C 2p"], [11.7, 24.2, 6, "98% Cl 3p"], [12.1, 23.6, 4, "90% Cl 3p"], [12.5, 33.2, 2, "63% C 2p, 22% H 1s"], [12.7, 28.6, 4, "46% C 2p, 30% H 1s"], [12.9, 26.9, 2, "40% Cl 3p, 38% C 2p"], [13.4, 24.6, 2, "54% Cl 3p, 22% C 2p"], [13.5, 21.6, 2, "74% Cl 3p"], [13.8, 25.5, 2, "39% C 2p, 29% Cl 3p"], [14.7, 26.2, 2, "58% C 2p, 27% H 1s"], [15.5, 27.5, 4, "69% C 2p, 22% H 1s"], [16.4, 22.4, 2, "49% C 2p, 20% H 1s"], [17.0, 18.5, 2, "32% C 2p, 27% Cl 3p"], [19.9, 31.8, 2, "33% C 2p, 33% H 1s"], [21.3, 35.8, 2, "43% C 2s, 31% H 1s"], [23.9, 35.7, 2, "54% C 2s, 25% H 1s"], [24.7, 14.9, 4, "88% Cl 3s"], [25.6, 31.3, 2, "52% C 2s"], [25.7, 16.2, 2, "65% Cl 3s"], [280.1, 435.5, 8, "99% C 1s", "DFT's"]], "BEB_cross_section_Å²": {"12 eV": 0.201, "15 eV": 3.13, "20 eV": 9.2, "30 eV": 17.6, "50 eV": 24.1, "70 eV": 25.1, "100 eV": 24.0, "200 eV": 18.5, "500 eV": 10.6, "1000 eV": 6.34}, "its_peak": {"eV": 69, "Å²": 25.1}, "BEB_rate_coefficient_for_Maxwellian_electrons_m³_per_s": {"kT = 2 eV": 4.1e-16, "kT = 3 eV": 4.2e-15, "kT = 5 eV": 3.1e-14, "kT = 10 eV": 1.7e-13}, "agreement": "Its first level, at 10.94 eV, is 3% above ωB97M-V's vertical ionisation energy without its spin–orbit shift. Its peak is 13% above that on Hartree–Fock's levels, and its rate at kT = 3 eV is 34% above theirs."}, "in_ωB97M-V": {"dipole_moment_D": 3.89, "mean_polarisability_Å³": 19.3}, "atoms_in_ωB97X-D3(BJ)_Å": "Sn 0.000 0.000 0.000; C 0.570 -3.624 3.102; C 0.776 -2.740 1.875; C -0.331 -2.904 0.832; C -0.109 -2.066 -0.428; H -0.386 -3.393 3.600; H 0.554 -4.691 2.825; H 1.376 -3.480 3.838; H 1.753 -2.959 1.408; H 0.827 -1.684 2.200; H -1.302 -2.643 1.286; H -0.403 -3.967 0.540; H -0.925 -2.182 -1.158; H 0.834 -2.325 -0.935; Cl -0.709 1.289 -1.769; Cl 2.119 0.742 0.499; Cl -1.335 0.566 1.789", "run_times": ["ωB97X-D3(BJ) relaxations of a neutral species, with its vibrations, and its single points in four functionals and with spin–orbit coupling, and its ions at that structure, its Hartree–Fock orbitals and its dipole in small fields, in PySCF (17 atoms): 1,508 s on 8 vCPUs (AMD EPYC).", "ωB97X-D3(BJ) single points of a neutral and its cation, with the neutral's Hartree–Fock orbitals and G0W0 levels, in PySCF (17 atoms): 166 s on 8 vCPUs (AMD EPYC)."]}